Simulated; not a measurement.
{"formula": "K2VAs2", "space_group": "Ibam", "property": "magnetocrystalline anisotropy and orbital moments", "method": {"name": "r²SCAN with spin–orbit coupling, in the projected form, by second variation", "program": "dft", "known_error": "Our tests hardly cover such a crystal, and so don't give its error. r²SCAN has no unique form for spins that can tilt. On 60 random magnets with small cells, in the DFT code but with older PAW data and coarser k-meshes, the spin–orbit part in its multicollinear form, which we trust less, differed from the projected form's by a median of 21%, and had the other sign for 6. In the projected form, second variation came within 10% of self-consistent runs for 56 of the 58 of those that had both."}, "notes": ["In the calculated order, spins are parallel out to 6.18 Å, and opposed in all of the V–V pairs at 7.13 Å and in half at 7.56 Å. The real crystal's pattern can be another.", "None of the insulators with first-row d³ or high-spin d⁵ ions that we set against measurement had a measured anisotropy over 0.3 meV per magnetic atom. Where the calculated one was larger, PBE and r²SCAN have differed by as much as a factor of two or three.", "The anisotropy is for 0 K, and includes the dipolar energy. We haven't tested the orbital moments against measurements.", "The remaining notes are on the crystal's structure and ground state.", "r²SCAN+rVV10 can choose the wrong magnetic order, or give one to a crystal that really has none."], "caution": "Some of these results are doubtful; see the notes after them.", "structure": {"cell": {"a": 7.125, "b": 13.334, "c": 6.178}, "sites": [["K", "8j", 0.1563, 0.3484, 0], ["V", "4a", 0, 0, 0.25], ["As", "8j", 0.1835, 0.0981, 0]], "relaxed_in": "r²SCAN+rVV10", "starting_structure": "a guess, made by putting other elements into another crystal's structure, and relaxing or resizing it with learned potentials"}, "values": {"anisotropy_constant_MJ_per_m3": 0.5, "anisotropy_energy_meV_per_magnetic_atom": 0.46, "easy_axis": "c", "direction_is_clear_of_the_known_error": null, "orbital_moments_μB": {"spins along c": {"V": -0.039, "As": 0.009}, "spins along [140]": {"V": -0.012, "As": 0.007}}}, "ground_state": {"method": "r²SCAN+rVV10", "program": "dft", "energy_above_hull_meV_per_atom": 0, "magnetic_order": "antiferromagnetic"}, "notes_on_the_results": {"notes": ["These values may be far off, even in sign, since it is an insulator whose V has 0 of one spin's d orbitals, and none of the other's, over 80% full.", "Spin–orbit coupling is added to the collinear state by second variation. In r²SCAN the spin moments within atomic spheres are V ±1.35, As ±0.15 μB. Without spin–orbit coupling, and on a rough k-mesh, the gap is about 0.3 eV.", "The easiest direction comes out as c. Spins along [140] cost 0.46 meV per magnetic atom more, and along [1 −0.07 0], the hardest, 0.47. The barrier between the first two is K = 0.50 MJ/m³, to within about 0.01 from the k-points and their smearing. The order has less symmetry than the crystal, and this is for the domain whose spins are reversed by the shortest step along [1 −1 1] and kept by that along [111].", "In meV per magnetic atom, the energy along [140] less that along c is made of +0.45 from spin–orbit coupling in second variation and +0.01 from the dipolar fields between the atoms (without a sample's shape). Half the change in each element's spin–orbit energy is K +0.00, V +0.08, As +0.36. That splits what two elements cause together equally between them, and would add up to the first part if second order were exact.", "Orbital moments are means over a site's atoms, projected on orthogonalised (Löwdin) atomic orbitals, in second variation, and positive where parallel to the atom's spin.", "The dipolar part is summed over the spin density of the run without spin–orbit coupling. It leaves out each atom's field on itself, taking an atom to be all the points that lie nearest to it.", "In its projected form, r²SCAN sees the spin density only along the direction that is being tested, so a tilt of the spins away from that direction has no exchange field.", "The finest k-mesh has 240 points, with a smearing of 0.05 eV. The directions are compared by their free energies at that smearing. The PAW data and the cutoff, of 429 eV, are the defaults of the DFT code.", "The remaining notes are on the crystal's structure and ground state.", "Calculated moments can open a gap as narrow as this crystal's in one that is really a metal, as r²SCAN's do in TaSe₂, though a real gap may also be wider."]}, "run_times": {"this_property": ["r²SCAN single point (20 atoms, 30 k-points, spin-polarised): 21 s on 8 vCPUs (Intel Xeon).", "NumPy and SciPy, dipolar sum over the spin density: 12 s on 8 vCPUs (Intel Xeon).", "r²SCAN single point with force-theorem magnetic anisotropy, continued from the converged state, 2 runs (20 atoms, 30 k-points, spin-polarised): 84 s and 5.2 min (240-point k-mesh for the non-self-consistent bands) on 8 vCPUs (Intel Xeon).", "Together these used 57 vCPU-minutes."]}}